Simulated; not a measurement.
{"formula": "Cs4Rb3NaBr8", "space_group": "R-3m", "property": "relaxed structure and formation energy", "method": {"name": "r²SCAN+rVV10", "program": "dft"}, "notes": ["A learned potential took the relaxation's first steps, and DFT finished it. No distortion of lower symmetry was looked for, except any that an order of spins or orbitals brings, so the crystal may be unstable against one.", "The hull is built from a list of measured and predicted phases of these elements, in the same method. Most of those were relaxed by a learned potential and then loosely by DFT, which in a few left the potential's cell as it was.", "A label such as Cs1 counts that element's sites, in the structure's order.", "The formation energy is relative to bcc Cs, bcc Rb, bcc Na and solid Br₂.", "Our list of phases has no other structure of this formula, so none was compared.", "The gap of a halide in r²SCAN+rVV10 is typically 25 to 35% too narrow, by our tests."], "caution": "Some of these results are doubtful; see the notes after them.", "values": {"formation_energy_eV_per_atom": -1.951, "energy_above_hull_meV_per_atom": 48, "cohesive_energy_eV_per_atom": 3.11, "band_gap_eV": 4.7, "density_g_per_cm3": 3.62, "volume_Å3_per_atom": 41.59, "magnetic_order": "none", "dimensions_of_bonding": 3, "is_polar": false, "nearest_neighbours_Å": {"Na–Br": 3.21, "Rb–Br": 3.39, "Cs–Br": 3.55}, "neighbours": {"Cs1": "6 Br at 3.72 Å [CsBr₆ octahedron]", "Cs2": "6 Br at 3.55 Å [CsBr₆ octahedron, angles 81 to 99°]", "Rb": "6 Br (2 at 3.39 and 4 at 3.40 Å) [RbBr₆ octahedron, angles 82 to 98°]", "Na": "6 Br at 3.21 Å [NaBr₆ octahedron]", "Br1": "3 Rb at 3.39 Å and 3 Cs at 3.55 Å", "Br2": "1 Na at 3.21 Å, 2 Rb at 3.40 Å and 3 Cs (2 at 3.55 and 1 at 3.72 Å)"}, "lowest_mixture_of_other_formulas": [{"formula": "CsBr", "space_group": "Pm-3m", "share_of_atoms": 0.5, "formation_energy_eV_per_atom": -2.06, "structure_is_from": "the Materials Project"}, {"formula": "RbBr", "space_group": "Pm-3m", "share_of_atoms": 0.375, "formation_energy_eV_per_atom": -1.985, "structure_is_from": "the Materials Project"}, {"formula": "NaBr", "space_group": "Fm-3m", "share_of_atoms": 0.125, "formation_energy_eV_per_atom": -1.8, "structure_is_from": "the Materials Project"}], "energy_above_that_mixture_meV_per_atom": 48}, "structure": {"cell": {"a": 9.747, "c": 24.264}, "sites": [["Cs", "3a", 0, 0, 0], ["Cs", "9e", 0.5, 0, 0], ["Rb", "9d", 0.5, 0, 0.5], ["Na", "3b", 0, 0, 0.5], ["Br", "6c", 0, 0, 0.2444], ["Br", "18h", 0.158, 0.842, 0.5739]], "relaxed_in": "r²SCAN+rVV10", "before_relaxation": {"source": "a calculated one from the Alexandria database", "space_group": "R-3m", "cell": {"a": 10.019, "c": 24.592}, "sites": [["Cs", "3a", 0, 0, 0], ["Cs", "9e", 0.5, 0, 0], ["Rb", "9d", 0.5, 0, 0.5], ["Na", "3b", 0, 0, 0.5], ["Br", "6c", 0, 0, 0.2449], ["Br", "18h", 0.1588, 0.8412, 0.5749]]}}, "notes_on_the_results": {"notes": ["The RbBr in the mixture lies 3 meV per atom below its usual form, which is in space group Fm-3m (COD 9009737).", "No moments survive from a start with parallel spins.", "Whether the band gap is direct is left open, since the calculated cell is nearly 4 copies of a smaller one, whose bands it folds together."], "on_the_method": {"known_error": "On compounds with a large volume per atom in our tests, it missed measured formation enthalpies by 0.06 eV per atom and volumes by 1.7% on average. Its competing phases and elements may have used any of our builds. Put on one zero, their energies agreed within 0.13 meV per atom in nine of ten, but about one magnetic run in fifty ended in another state."}}, "run_times": {"relaxation_and_ground_state": ["The learned potential PET-MAD, first guess at the structure, which DFT may not use (16 atoms): 15 s on 4 vCPUs (AMD EPYC).", "r²SCAN+rVV10 single point (16 atoms, 16 k-points, spin-polarised): 9 s on 4 vCPUs (AMD EPYC).", "r²SCAN+rVV10 relaxation, 2 runs (16 atoms): 5 s (4×4×4 k-mesh, 2 steps) and 8 s (16 k-points, 5 steps) on 16 vCPUs.", "r²SCAN+rVV10 single point with band energies (16 atoms, 16 k-points, bands at 26 k-points): 15 s on 16 vCPUs (Intel Xeon).", "r²SCAN+rVV10 single point with band energies (16 atoms, 16 k-points, bands at 4 k-points): 18 s on 4 vCPUs (Intel Xeon).", "Together these used 10 vCPU-minutes."]}}